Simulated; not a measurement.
{"formula": "GeSe0.5S1.5", "space_group": "I-42d", "property": "random alloy", "of": {"alloy": "Ge(Se1-xSx)2", "x": 0.75}, "method": {"name": "r²SCAN+rVV10 on a special quasirandom cell of 96 atoms, at 0 K and without the entropy of mixing; the gap is HSE06's without spin–orbit coupling, self-consistent on one k-point, plus what a dense mesh adds in the end members, and with degenerate band edges averaged", "program": "The DFT code, and icet 4.0 for the arrangement", "known_error": "In our tests on 150 semiconductors to which it gave 1 to 4 eV, HSE06 missed the measured gap by 0.3 eV on average, and was up to about 1 eV too narrow in ionic ones."}, "notes": ["The distances are means over each shared site's 2 nearest atoms."], "caution": "Some of these results are doubtful; see the notes after them.", "values": {"band_gap_eV": 2.98, "band_gap_with_spin_orbit_eV": 2.97, "gap_type": null, "bowing_at_this_x_eV": null, "end_members_gaps_in_this_structure_eV": {"GeSe2": 2.37, "GeS2": 3.56}, "mixing_energy_meV_per_atom": 4.6, "interaction_parameter_eV_per_shared_site": 0.037, "formation_energy_eV_per_atom": -0.371, "density_g_per_cm3": 3.65, "volume_Å3_per_atom": 24.28, "volume_above_vegards_law_percent": 0.4, "mean_nearest_neighbour_distances_Å": {"Ge–Se": 2.35, "Ge–S": 2.23}}, "structure": {"cell": {"a": 5.629, "c": 9.198}, "sites": [["Ge", "4a", 0, 0, 0], [{"Se": 0.25, "S": 0.75}, "8d", 0.2388, 0.25, 0.125]], "relaxed_in": "r²SCAN+rVV10", "starting_structure": "one between the relaxed GeSe2 and GeS2, both begun in the structure of GeSe2, which is a calculated one from the Materials Project"}, "ground_state": {"method": "r²SCAN+rVV10", "program": "dft", "energy_above_hull_meV_per_atom": 5}, "notes_on_the_results": {"notes": ["The valence top has only 30% of its weight at Γ, unlike an end member's, so the gap counts as neither direct nor indirect. It may be narrower in a larger cell.", "The bowing has no value, since a band edge is unlike the end members'. Taken as they stand, the gaps would give 1.53 eV.", "The structure is the supercell's average, in GeSe2's symmetry, and the atoms lie up to 0.17 Å from its sites. A learned potential took the relaxation's first steps, and DFT finished it.", "The formation energy is relative to diamond Ge, orthorhombic S₈ and trigonal Se.", "Another structure of this formula, one from OQMD in space group Cm, whose strongest bonds, judged by their lengths, form chains, lies 38 meV per atom above the crystal."]}, "run_times": {"this_property": ["r²SCAN+rVV10 single point, 2 runs (6 atoms): 11 s (75 k-points, spin-polarised) and 11 s (245 k-points) on 4 vCPUs (Intel Xeon 6975P-C).", "r²SCAN+rVV10 relaxation (6 atoms, 75 k-points, 7 steps): 14 s on 4 vCPUs (Intel Xeon Platinum 8488C).", "r²SCAN+rVV10 single point with band energies, 3 runs (6 atoms, 75 k-points): from 5 s (bands at 6 k-points) to 13 s (bands at 29 k-points) on 4 vCPUs (Intel Xeon), summing to 28 s.", "The learned potential PET-MAD, first guess at the structure, which DFT may not use (6 atoms): 13 s on 4 vCPUs (AMD EPYC).", "r²SCAN+rVV10 single point, 5 runs (6 atoms): from 6 s (75 k-points, spin-polarised) to 10 s (128 k-points) on 4 vCPUs (AMD EPYC), summing to 38 s.", "r²SCAN+rVV10 relaxation, 2 runs (6 atoms, 75 k-points, 6 steps): 11 s each on 4 vCPUs (AMD EPYC).", "r²SCAN+rVV10 relaxation (96 atoms, 2×2×2 k-mesh, 6 steps): 2.3 min on 16 vCPUs (AMD EPYC).", "r²SCAN+rVV10 single point with band energies, 5 runs (6 atoms): from 5 s (75 k-points, bands at 18 k-points) to 9 s (75 k-points, bands at 61 k-points) on 4 vCPUs (AMD EPYC), summing to 32 s.", "r²SCAN+rVV10 single point with band energies (96 atoms, 1 k-point, bands at 15 k-points): 2.0 min on 16 vCPUs (AMD EPYC).", "The learned potential PET-MAD, relaxations of the shaken end members, with the choice of their supercell (96 atoms): 49 s on 4 vCPUs (AMD EPYC).", "HSE06 single point with band energies, 4 runs (6 atoms, bands at 6 k-points): from 10 s to 26 s (both of those: 75 k-points) on 16 vCPUs (AMD EPYC), summing to 68 s.", "icet and the learned potential PET-MAD, search for a special quasirandom structure, and its relaxation to start DFT from (96 atoms): 60 s on 4 vCPUs (AMD EPYC).", "r²SCAN+rVV10+SOC single point with band energies, 2 runs (6 atoms, 16 k-points, bands at 6 k-points): 10 to 14 s each on 4 vCPUs (AMD EPYC).", "r²SCAN+rVV10+SOC single point with band energies (96 atoms, 1 k-point, bands at 2 k-points): 2.0 min on 16 vCPUs (AMD EPYC).", "HSE06 single point with unfolded bands (96 atoms, 1 k-point, bands at 6 k-points): 42 min on 32 vCPUs (AMD EPYC).", "Together these used 25 vCPU-hours.", "Its runs, timed or not, include those on its pure end members."]}}